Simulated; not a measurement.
{"what": "The passage of one Pt atom through monolayer h-BN with no defect, at 4% biaxial tension.", "series": ["Metals through monolayer h-BN with no defect, at 4% biaxial tension (the metal changes)", "Pt through monolayer h-BN with no defect, under biaxial tension (the strain changes)"], "method": "Plane-wave PAW DFT in our DFT code, with a smooth cutoff about 570 eV, Gaussian smearing of 0.01 eV, a dipole correction and a search for lower electronic states at each minimum and top. Structures, and every value that names no other method, are from r²SCAN+rVV10 on Γ alone, at its own lattice constant. The values of HSE06+rVV10, rev-vdW-DF2, RPBE are single points at those structures, and not their own minima or saddles. HSE06's rVV10 has our DFT code's own fitted damping. RPBE has no dispersion. The periodic cell is neutral, with one guest, and the sheet free-standing, with no substrate, metal film or field. Energies are static, with no zero-point or thermal terms, and with collinear spin and no spin–orbit coupling.", "search": "The learned potential PET-MAD-S 1.6 proposed the structures: it dropped the atom on up to ten spots of each face (or of one, where they're alike) and put it at 16 random places in the sheet, all within 2.3 Å of the cell's middle, and relaxed 4 ways through, of which 3 had their minima relaxed in DFT. The minima and tops given here were then relaxed in r²SCAN+rVV10, with every atom free and the cell fixed, the tops by a climbing elastic band. The atom was also dropped on any of the usual sites that those lacked in r²SCAN+rVV10 itself. The path is the lowest over all those hops, which may be joined through copies by symmetry. Hops that looked far lower than the highest weren't climbed. No path was tried on which the atom stays behind in place of one of the sheet's, so a lower route may exist.", "lab_check": "The barriers are unchecked, as we found no measured one for a metal's passage through a known opening. Against related measurements, mostly on supported sheets or bulk crystals, r²SCAN+rVV10 missed two of our marks. Taking a top under the free atom's energy plus 0.3 eV as passable, it gave 4 of 5 reported outcomes (3 of them inferred with DFT's help), but not the only one that was blocked, Au at bilayer silica. For K on graphene it gave a binding 46% (0.46 eV) stronger, and a height just over 7% lower, than those on graphite, against marks of 25% and 7%. It met our marks on 6 bond lengths in graphene's holes (1.2% off on average; 4 are EXAFS fits of N-doped carbon powders) and on adatoms' sites and magnetism (5 of 6 right, but not Co's site).", "known_errors": "The search can miss a lower path or minimum. A second one, with other random starts and twice the effort, moved 5 of 58 random cases' barriers by over 0.1 eV: one down by 0.4 eV (53%), and four up by 8 to 14%. Another learned potential led DFT to a barrier over 0.1 eV lower in 2 of 27 (by 4 to 5%), and to such a deeper minimum in 1 of 28 (by 7% of its binding). Cells about twice as large moved 10 barriers by 0.05 eV on average (1.5% of their mean, but 45% of the smallest), and their binding energies by up to 7%, though the cases that depend most on the k-mesh weren't among them. In 4 cases VASP, on the same structures, differed by up to 0.02 eV in the barrier (at most 8%) and up to 0.13 eV in the binding energy (29% of that one).", "definitions": "A minimum counts if the guest has pulled none of the sheet's atoms from its place, or else only where no other was found. A landing is the lowest such one that an atom dropped from that side relaxed into, which can lie within the sheet, or at which the proposed paths stopped at over 0.5 Å from the middle on that side, if the way from there has the same top. A barrier is the path's top over that landing, so it leaves out the energy to get away again afterwards. The binding energy is the free atom's and the empty sheet's, less that of the deepest minimum that counts, which needn't lie on the path. A height is over the sheet's middle plane, as that lies about the atom. The solid metal is fcc Pt.", "empty_sheet": {"cell": "B36N36", "unstrained_lattice_constant_A": 2.499, "faces_are_alike": true, "widest_straight_channel_radius_to_the_nuclei_A": 1.5, "buckling_A": 0.0, "cell_moment_muB": {"r²SCAN+rVV10": 0.0, "HSE06+rVV10": 0.0, "rev-vdW-DF2": 0.0, "RPBE": 0.0}, "highest_filled_and_lowest_empty_level_from_the_upper_vacuum_eV": {"r²SCAN+rVV10": [-6.19, -1.14], "HSE06+rVV10": [-6.73, -1.07]}}, "free_atom_moment_muB": {"r²SCAN+rVV10": 2.0, "HSE06+rVV10": 2.0, "rev-vdW-DF2": 2.0, "RPBE": 2.0}, "energies": {"barrier_from_above_eV": {"r²SCAN+rVV10": 4.73, "HSE06+rVV10": 4.86, "rev-vdW-DF2": 4.73, "RPBE": 4.84}, "binding_energy_eV": {"r²SCAN+rVV10": 2.01, "HSE06+rVV10": 1.84, "rev-vdW-DF2": 2.06, "RPBE": 1.3}, "top_over_the_free_atom_eV": {"r²SCAN+rVV10": 2.72, "HSE06+rVV10": 3.02, "rev-vdW-DF2": 2.67, "RPBE": 3.54}, "deepest_minimum_over_the_solid_metal_eV": {"r²SCAN+rVV10": 4.1}, "top_over_the_solid_metal_eV": {"r²SCAN+rVV10": 8.83}}, "agreement": {"barrier_from_above": "The 4 functionals span 0.13 eV (3% of r²SCAN+rVV10's value), and agree on the sign.", "binding_energy": "The 4 functionals span 0.76 eV (38% of r²SCAN+rVV10's value), and agree on the sign.", "top_over_the_free_atom": "The 4 functionals span 0.87 eV (32% of r²SCAN+rVV10's value), and agree on the sign."}, "rates": {"about": "log₁₀ of the passages a second of an atom at the upper landing, by Arrhenius's law with an assumed, and not calculated, attempt frequency of 10¹³ per second. It leaves out getting away on the far side, and the atom's leaving by easier ways.", "at_100_C": {"r²SCAN+rVV10": -50.9, "HSE06+rVV10": -52.6, "rev-vdW-DF2": -50.9, "RPBE": -52.4, "spread_in_decades": 1.8}, "at_400_C": {"r²SCAN+rVV10": -22.4, "HSE06+rVV10": -23.4, "rev-vdW-DF2": -22.4, "RPBE": -23.2, "spread_in_decades": 1.0}}, "landing_from_above": {"height_A": 1.93, "nearest_neighbours_A": {"N": [1.99]}, "guest_hirshfeld_moment_muB": 0.0, "guest_bader_charge_e": -0.08, "largest_move_of_a_sheet_atom_A": 0.09, "cell_moment_muB": {"r²SCAN+rVV10": 0.0, "HSE06+rVV10": 0.0, "rev-vdW-DF2": 0.0, "RPBE": 0.0}, "highest_filled_and_lowest_empty_level_from_the_upper_vacuum_eV": {"r²SCAN+rVV10": [-5.58, -3.34], "HSE06+rVV10": [-5.97, -2.96]}}, "top_of_the_path": {"height_A": 1.39, "nearest_neighbours_A": {"N": [1.99], "B": [2.02, 2.04]}, "guest_hirshfeld_moment_muB": 0.0, "guest_bader_charge_e": -0.15, "sheet_bonds_opened": ["B–N from 1.50 to 2.75 Å", "B–N from 1.50 to 2.41 Å"], "largest_move_of_a_sheet_atom_A": 1.45, "cell_moment_muB": {"r²SCAN+rVV10": 0.0, "HSE06+rVV10": 0.0, "rev-vdW-DF2": 0.0, "RPBE": 0.0}, "highest_filled_and_lowest_empty_level_from_the_upper_vacuum_eV": {"r²SCAN+rVV10": [-4.78, -2.99], "HSE06+rVV10": [-5.41, -2.68]}, "energy_of_bending_the_sheet_alone_eV": 7.68}, "path": {"about": "From above to below, in r²SCAN+rVV10. Energies count from the landing from above, and the images' include the smearing's entropy.", "steps": [{"minimum_eV": 0.0, "height_A": 1.93, "nearest_neighbours_A": {"N": [1.99]}}, {"hop": "climbed", "top_eV": 4.73, "images_height_A": [1.93, 2.01, 1.98, 1.73, 1.39, 0.86], "images_eV": [0.0, 0.21, 1.23, 3.18, 4.73, 4.25], "images_cell_moment_muB": [0, 0, 0, 0, 0, 0]}, {"minimum_eV": 4.25, "height_A": 0.86, "nearest_neighbours_A": {"B": [1.91, 2.01, 2.38], "N": [2.04, 2.09]}}, {"hop": "climbed", "top_eV": 4.73, "images_height_A": [0.86, 0.12, -0.71, -1.49, -1.89, -1.96, -2.0, -1.93], "images_eV": [4.25, 4.73, 4.44, 4.01, 1.36, 0.31, 0.78, 0.0], "images_cell_moment_muB": [0, 0, 0, 0, 0, 0, 0, 0], "its_dips_relaxed": [{"minimum_eV": 0.0, "height_A": -1.93, "nearest_neighbours_A": {"N": [1.99]}}]}, {"minimum_eV": 0.0, "height_A": -1.93, "nearest_neighbours_A": {"N": [1.99]}}], "higher_paths_tops_eV": [6.08]}, "structures": {"about": "Cartesian positions in Å, from r²SCAN+rVV10, of the guest and of 24 of the sheet's atoms about its way.", "cell": [[15.596, 0.0, 0.0], [-7.798, 13.507, 0.0], [0.0, 0.0, 14.0]], "empty": ["B 0.00 1.50 0.00", "N 1.30 0.75 0.00", "B -1.30 3.75 0.00", "N 0.00 3.00 0.00", "B 2.60 -3.00 0.00", "B 1.30 -0.75 0.00", "N 2.60 -1.50 0.00", "B 2.60 1.50 0.00", "N 3.90 0.75 0.00", "B 1.30 3.75 0.00", "N 2.60 3.00 0.00", "B 3.90 -0.75 0.00", "N -3.90 0.75 0.00", "B -2.60 -3.00 0.00", "N -1.30 -3.75 0.00", "B -3.90 -0.75 0.00", "N -2.60 -1.50 0.00", "B -2.60 1.50 0.00", "N -1.30 0.75 0.00", "N -2.60 3.00 0.00", "B 0.00 -3.00 0.00", "N 1.30 -3.75 0.00", "B -1.30 -0.75 0.00", "N 0.00 -1.50 0.00"], "landing_from_above": ["Pt -1.30 0.75 1.96", "B 0.04 1.52 0.08", "N 1.32 0.75 0.00", "B -1.30 3.76 0.00", "N 0.01 3.02 0.00", "B 2.60 -3.00 -0.01", "B 1.31 -0.76 0.00", "N 2.60 -1.50 -0.01", "B 2.61 1.50 0.00", "N 3.91 0.75 -0.01", "B 1.31 3.76 0.00", "N 2.60 3.00 0.00", "B 3.90 -0.75 -0.01", "N -3.92 0.75 0.01", "B -2.60 -3.01 0.00", "N -1.30 -3.76 0.00", "B -3.91 -0.76 0.00", "N -2.61 -1.52 0.01", "B -2.64 1.52 0.08", "N -1.30 0.75 -0.03", "N -2.61 3.02 0.00", "B 0.01 -3.01 0.00", "N 1.30 -3.76 0.00", "B -1.30 -0.79 0.08", "N 0.01 -1.52 0.01"], "top_of_the_path": ["Pt -0.22 0.18 1.66", "B 0.36 1.57 0.31", "N 1.50 0.76 -0.10", "B -1.30 3.71 0.12", "N 0.06 2.99 0.10", "B 2.67 -3.03 -0.06", "B 1.44 -0.82 -0.04", "N 2.73 -1.53 -0.09", "B 2.75 1.52 -0.12", "N 4.00 0.75 -0.13", "B 1.36 3.76 -0.03", "N 2.67 3.02 -0.08", "B 3.99 -0.77 -0.11", "N -4.07 0.76 -0.02", "B -2.62 -3.01 0.07", "N -1.28 -3.71 0.06", "B -4.06 -0.75 0.03", "N -2.78 -1.52 0.22", "B -2.88 1.57 0.42", "N -2.09 0.72 1.22", "N -2.65 3.02 0.15", "B 0.09 -2.98 0.05", "N 1.37 -3.78 -0.02", "B -1.88 -0.58 0.76", "N 0.21 -1.55 0.06"]}, "run_times": ["relaxation with r²SCAN+rVV10 in our DFT code (2 atoms): 4 s on 8 vCPUs (AMD EPYC).", "starting structures, relaxed by the learned potential PET-MAD-S 1.6 (72 atoms): 56 s on 4 vCPUs (AMD EPYC).", "r²SCAN+rVV10 relaxations in our DFT code, with searches for lower electronic states, 11 runs (72 to 73 atoms): 21 to 976 s each on 16 vCPUs (AMD EPYC, Intel Xeon).", "a search for resting places and paths, by the learned potential PET-MAD-S 1.6 (73 atoms): 910 s on 8 vCPUs (AMD EPYC).", "r²SCAN+rVV10 climbing elastic band in our DFT code, with a search for lower electronic states at its top, 5 runs (73 atoms): 247 to 917 s each on 16 vCPUs (AMD EPYC, Intel Xeon).", "single points in our DFT code, with searches for lower electronic states, by r²SCAN+rVV10, rev-vdW-DF2, RPBE, 4 runs (1 to 73 atoms): 73 to 297 s each on 16 vCPUs (AMD EPYC, Intel Xeon).", "HSE06+rVV10 single point in our DFT code, started from r²SCAN+rVV10's, with searches for lower electronic states, 2 runs (73 atoms): 22 to 26 s each on one H100.", "single points in our DFT code, with searches for lower electronic states, by r²SCAN+rVV10 (72 atoms): 50 s on 16 vCPUs (AMD EPYC).", "HSE06+rVV10 single point in our DFT code, started from r²SCAN+rVV10's, with searches for lower electronic states, 2 runs (1 to 72 atoms): 16 to 45 s each on one H200.", "r²SCAN+rVV10 relaxation of the solid metal in our DFT code (1 atoms): 10 s on 8 vCPUs (AMD EPYC)."]}